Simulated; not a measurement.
{"what": "the Al 2p and O 1s XPS lines at a defect", "defect": "a vacancy of O", "place": "4.3 Å into the amorphous Al₂O₃ from interface 1, the upper (001) face of Si under Al₂O₃", "stack": "Al₂O₃ on Si(001)", "series": ["XPS lines: the O vacancy in a stack of Al₂O₃ on Si(001), by its depth at interface 1, the upper (001) face of Si under Al₂O₃"], "model": "The clean cell has 255 atoms and is 10.9 × 10.9 Å in the plane. It repeats 17 Å of Si and 15 Å of amorphous Al₂O₃, with no vacuum. The cell is a periodic stack of 17 Å of Si(001), at its own r²SCAN lattice in the plane, and 15 Å of amorphous Al₂O₃, of about 3.2 g/cm³. The channel's two faces have 24 Si–O and 4 Si–H bonds, and 2 Si–Si between their own atoms. The film has just enough oxygen to close every shell. The learned potentials NEP89 and PET-MAD melted the film and cooled it over about 110 ps, with restraints that kept the faces' chosen bonds, the layers and a small dipole, and kept it from crystallising. It was chosen from several such quenches for a clean gap and a weak field in the channel, in r²SCAN. r²SCAN made and undid 12 defects in it, to let it settle, and relaxed its atoms and its period. A real interface has many local structures, and this is only one model. The disorder of so small a cell leaves a built-in field of about 0.7 V/nm in the film, in HSE06, which shifts its levels with depth.", "method": "XPS binding energies by ΔSCF in VASP 6.6.1, with plane waves to 420 eV and PAW potentials, in the screened hybrid HSE06, the meta-GGA r²SCAN and the GGA PBEsol, each self-consistent. A binding energy is the total energy with one core electron taken from one atom, less the ground state's, with the atoms held. The valence electrons relax about the hole. The hole is spherical and has no spin, and the other core electrons are frozen, so there are no multiplets, spin–orbit splittings, satellites or widths. The structures were relaxed beforehand in our DFT code's HSE06. The runs have the one k-point (¼, ¼, ¼). The electron leaves the cell, and the hole's periodic images are removed by this study's own solution of Komsa and Pasquarello's model, with the layers' calculated optical permittivities. That leaves a lone hole at its nearest interface, with the thick layer on each side going on for ever, and with any layer of under 8.5 Å between them as it is. No layer has free carriers. The defect has the lowest form that a search found near its site, from starts that were built by rule or proposed by learned potentials. It's named as it was built, and its bonds show what it became. Only a few of the added and near atoms have a hole. Most near ones were picked for a bond to an added atom or for the largest change of their potential in our DFT code, so they aren't typical. Each charge has the spin that a search for lower electronic states found in our DFT code, and keeps it with the hole. Of the charges that stayed at the defect, those given are up to three that HSE06 has lowest as the Fermi level crosses the gap of Si, with the one at its top, and the neutral one of a bare O vacancy. None under −4 was tried, and those over +4 only for some impurities and added protons. The defect's own images are removed by that model too, with static permittivities, and its cell is lined up with the clean stack at the far atoms. The PAW files are Al_GW, H, O and Si_GW. VASP's warning from BRMIX comes once, as a charged cell's run starts from neutral atoms' densities, and is harmless there. Where mixing didn't settle, a run went on by direct minimisation, and any error from FEXCP is that first try's.", "known_errors": "Against measurements, this study's HSE06 values (r²SCAN's at metals) were off on average by 0.32 eV (28.4%) in 55 shifts of atoms at interfaces or defects (with the right sign in 50 of the 51 of 0.3 eV or more), 0.33 eV (12.1%) in 16 shifts between layers (with the right sign in 16 of the 16 of 0.3 eV or more) and 0.42 eV (42% of a typical shift of 1 eV) in 38 lines counted from another element's or from a metal's Fermi level. Our marks are 25% with nine right signs in ten for each of the first two groups, and 0.5 eV for the third. By those, the first misses. Without GeO₂'s values, whose miss led us to change Ge's PAW file, the first group was 0.29 eV (26.6%) off, and the first misses. 49 more measured values have no calculated one. A measured peak's assignment to a bonding is itself often inferred, and some were measured on another shell, as Ga's and Ge's 3d. Of the shifts in the first two groups, O's 12 were 0.50 eV (32.1%) off. As a test of the frozen core, HSE06's shifts between gas molecules were set against all-electron ΔSCF in PySCF: Al 2p was, on average over 2 shifts, 0.15 eV (12%) off; O 1s was, on average over 15 shifts, 0.02 eV (1%) off. In r²SCAN, a cell of twice the area moved six shifts in three clean stacks by up to 0.04 eV (4% of a shift of 1 eV), and a 4 × 4 mesh of k-points by up to 0.01. A shift between two layers includes this model's interface dipole. Its error can only be judged from the band offsets, which have the functional's own error too. In our DFT code's HSE06 its barrier for holes from Si into amorphous Al₂O₃, as a mean over its interfaces, is 0.44 eV (14%) under the median of 4 laboratories' measurements, which span 0.8 eV. Over this study's defects the size checks average 0.02, 0.03 and 0.07 eV at charges 0, ±1 and ±2 (about 9, 3 and 6% of the initial-state changes), though far-reaching forms have none. At ±3 and ±4, where few have one, the correction for the defect's images averages 0.4 eV (25%). No higher charge has one, so those are the least sure. ", "notes": ["With the defect in charge +2, 18 bonds beyond the defect's own atoms have formed or broken, so the changes include a rearrangement of the stack; the far atoms' levels scatter by up to 0.16 eV about the model of its charge (16% of a shift of 1 eV), so the correction and line-up that all its values share are less sure."], "conventions": "A shift is positive where the binding energy is higher, and counts from a layer's mean line in the clean stack: Al 2p and O 1s from that of the amorphous Al₂O₃. A mean line is that of the layer's regular inner atoms, with their mean initial state and the mean screening of up to three of them. A shift's initial-state part is that of the core's Kohn–Sham level in the ground state, and its final-state part is the rest, which comes from how the hole is screened. Each binding energy is calculated as a difference from the same line in a gas, and put on an absolute scale by the measured Al 2p at 79.33 eV in Al(C₅H₇O₂)₃ (as given in Schaaf, Lawrence Berkeley Laboratory preprint LBL-4176, 1975, on an old scale that is probably about 0.2 eV low) and O 1s at 539.9 eV in H₂O (as given in Huang, J. Chem. Theory Comput., 20, 7990, 2024). A shift uses no measured value. The valence edge of Si is its bulk's, at the layer's middle in the clean stack, in each functional's own bands, and a crystal's includes spin–orbit coupling. Its distance from this cell's last filled level is our DFT code's, with r²SCAN's for PBEsol. A measurement from the Fermi level is higher by that level's height over the edge. An IAO charge is an atom's charge in our DFT code's intrinsic atomic orbitals, in HSE06, without the hole. Atoms keep their numbers in the clean stack. A depth counts from the plane that divides two layers, which an interface's own atoms can lie on either side of. Interface 1 is the upper (001) face of Si under Al₂O₃. Interface 2 is the lower (001) face of Si under Al₂O₃. Added atoms follow the last. A change is an atom's binding energy with the defect, less its own in the clean stack. Places in Å count from the defect's centre, with z across the layers. In the model of the images the defect is three Gaussian charges of either sign, at that centre and 4 Å above and below it, which add up to its own and are fitted to the far atoms' levels. A size check is what a cell of twice the area, relaxed again, would add to a line's initial-state part, going by the potential at that atom in our DFT code's HSE06. The values don't include it.", "mean_lines_of_the_clean_stack": [{"line": "Al 2p", "layer": "amorphous Al₂O₃", "inner_atoms": 40, "of_which_a_hole_counts_in_the_mean": 3, "shift_eV": "the zero", "Al 2p binding energy from the valence edge of Si, eV": {"HSE06": 74.8, "r²SCAN": 75.07, "PBEsol": 75.21}, "standard_deviation_of_their_initial_state_shifts_in_PBEsol_eV": 0.45, "slope_of_the_layer's_initial_state_shifts_along_z_in_PBEsol_eV_per_nm": 0.68, "part of the line that is screening by the other layers, in the continuum model, eV": -0.11}, {"line": "O 1s", "layer": "amorphous Al₂O₃", "inner_atoms": 62, "of_which_a_hole_counts_in_the_mean": 3, "shift_eV": "the zero", "O 1s binding energy from the valence edge of Si, eV": {"HSE06": 531.23, "r²SCAN": 531.54, "PBEsol": 531.76}, "standard_deviation_of_their_initial_state_shifts_in_PBEsol_eV": 0.49, "slope_of_the_layer's_initial_state_shifts_along_z_in_PBEsol_eV_per_nm": 0.68, "part of the line that is screening by the other layers, in the continuum model, eV": -0.12}], "the_same_atoms_in_the_clean_stack": [{"atom": "Al219", "place": "3.3 Å into the amorphous Al₂O₃ from interface 1", "bonds_angstrom": {"O233": 1.707, "O238": 1.729, "O149": 1.761, "O240": 1.85}, "iao_charge": 1.36, "Al 2p shift, eV": {"HSE06": -0.75, "r²SCAN": -0.77, "PBEsol": -0.7}, "parts_of_PBEsol's_shift_eV": {"initial_state": -0.62, "final_state": -0.08}}, {"atom": "O248", "place": "2.7 Å into the amorphous Al₂O₃ from interface 1", "bonds_angstrom": {"Al137": 1.768, "Al197": 1.811, "Al214": 1.939}, "bond_angles_degrees": [97, 111, 144], "iao_charge": -0.9, "O 1s shift, eV": {"HSE06": -0.42, "r²SCAN": -0.41, "PBEsol": -0.41}, "parts_of_PBEsol's_shift_eV": {"initial_state": -0.24, "final_state": -0.17}}, {"atom": "Al224", "place": "4.8 Å into the amorphous Al₂O₃ from interface 1", "bonds_angstrom": {"O149": 1.85, "O166": 1.879, "O242": 1.891, "O183": 1.906, "O173": 1.919, "O243": 2.003}, "iao_charge": 1.28, "Al 2p shift, eV": {"HSE06": -0.57, "r²SCAN": -0.55, "PBEsol": -0.57}, "parts_of_PBEsol's_shift_eV": {"initial_state": -0.42, "final_state": -0.15}}, {"atom": "O166", "place": "4.6 Å into the amorphous Al₂O₃ from interface 1", "bonds_angstrom": {"Al199": 1.78, "Al157": 1.876, "Al224": 1.879}, "bond_angles_degrees": [93, 119, 133], "iao_charge": -0.9, "O 1s shift, eV": {"HSE06": -0.5, "r²SCAN": -0.5, "PBEsol": -0.47}, "parts_of_PBEsol's_shift_eV": {"initial_state": -0.31, "final_state": -0.16}}], "with_the_defect": [{"charge": "+2", "net_spin_moment_mu_B": 0, "Fermi levels at which our DFT code's HSE06 has it lowest of the charges that stayed at the defect, in eV over the valence edge of Si where that layer comes nearest, in a gap of 1.13 eV": [0.0, 1.13], "place": "4.3 Å into the amorphous Al₂O₃ from interface 1", "new_bonds_angstrom": {"O105–Al197": 1.91, "O116–Al253": 1.93, "Al157–O234": 1.94, "Al158–O239": 1.78, "O166–Al174": 1.8, "Al168–O186": 2.02, "O177–Al191": 2.13, "Al199–O234": 1.94, "Al219–O248": 1.84}, "broken_bonds_angstrom": {"Al130–O177": 2.62, "Al132–O186": 2.82, "O152–Al253": 3.02, "O156–Al158": 3.45, "Al157–O166": 2.98, "Al168–O196": 2.71, "O188–Al218": 2.62, "Al197–O239": 2.68, "Al214–O248": 3.07, "O227–Al253": 3.23, "O234–Al249": 3.06}, "atoms_with_a_hole": [{"atom": "Al219", "which": "2.8 Å from the defect's centre", "place": "2.8 Å into the amorphous Al₂O₃ from interface 1", "bonds_angstrom": {"O233": 1.737, "O238": 1.75, "O240": 1.811, "O248": 1.842}, "iao_charge": 1.37, "Al 2p shift, eV": {"HSE06": 0.49, "r²SCAN": 0.46, "PBEsol": 0.43}, "parts_of_PBEsol's_shift_eV": {"initial_state": 0.57, "final_state": -0.14}, "change_eV": {"HSE06": 1.24, "r²SCAN": 1.23, "PBEsol": 1.14}, "parts_of_PBEsol's_change_eV": {"initial_state": 1.19, "final_state": -0.05}}, {"atom": "O248", "which": "4.5 Å from the defect's centre", "place": "2.4 Å into the amorphous Al₂O₃ from interface 1", "bonds_angstrom": {"Al137": 1.761, "Al197": 1.836, "Al219": 1.842}, "bond_angles_degrees": [94, 124, 135], "iao_charge": -0.91, "O 1s shift, eV": {"HSE06": 0.7, "r²SCAN": 0.69, "PBEsol": 0.61}, "parts_of_PBEsol's_shift_eV": {"initial_state": 0.77, "final_state": -0.16}, "change_eV": {"HSE06": 1.12, "r²SCAN": 1.11, "PBEsol": 1.02}, "parts_of_PBEsol's_change_eV": {"initial_state": 1.01, "final_state": 0.01}}, {"atom": "Al224", "which": "1.9 Å from the defect's centre", "place": "4.9 Å into the amorphous Al₂O₃ from interface 1", "bonds_angstrom": {"O166": 1.817, "O173": 1.823, "O242": 1.844, "O243": 1.894, "O183": 1.916}, "iao_charge": 1.32, "Al 2p shift, eV": {"HSE06": 0.46, "r²SCAN": 0.44, "PBEsol": 0.38}, "parts_of_PBEsol's_shift_eV": {"initial_state": 0.52, "final_state": -0.14}, "change_eV": {"HSE06": 1.02, "r²SCAN": 0.99, "PBEsol": 0.95}, "parts_of_PBEsol's_change_eV": {"initial_state": 0.93, "final_state": 0.02}}, {"atom": "O166", "which": "1.4 Å from the defect's centre", "place": "4.7 Å into the amorphous Al₂O₃ from interface 1", "bonds_angstrom": {"Al174": 1.796, "Al224": 1.817, "Al199": 1.897}, "bond_angles_degrees": [93, 119, 141], "iao_charge": -0.88, "O 1s shift, eV": {"HSE06": 0.55, "r²SCAN": 0.55, "PBEsol": 0.5}, "parts_of_PBEsol's_shift_eV": {"initial_state": 0.65, "final_state": -0.15}, "change_eV": {"HSE06": 1.05, "r²SCAN": 1.04, "PBEsol": 0.97}, "parts_of_PBEsol's_change_eV": {"initial_state": 0.96, "final_state": 0.01}}], "near_atoms_angstrom": {"O166": [0.33, -1.36, 0.33], "Al224": [1.81, -0.33, 0.58], "Al174": [-1.46, -1.27, 0.4], "O240": [-0.32, 2.3, 0.31], "O186": [-2.34, 0.25, 0.49], "O183": [2.22, -0.47, -1.29], "Al212": [-1.6, 1.61, 1.31], "O230": [-1.37, -1.97, -1.23], "O243": [1.3, -0.06, 2.38], "Al219": [-0.18, 2.32, -1.5], "Al199": [0.3, -2.61, -1.1], "O242": [2.87, 1.17, 0.46], "O238": [-1.64, 1.6, -2.14], "O228": [-1.03, 1.06, 2.83], "O233": [1.51, 2.13, -1.84], "O178": [-2.23, -2.16, 1.67], "Al192": [0.67, 1.31, 3.26], "O248": [-0.97, 3.94, -1.89]}, "PBEsol's initial-state changes of the near atoms' lines, with no hole, eV": {"O166 1s": 0.96, "Al224 2p": 0.93, "Al174 2p": 0.32, "O240 1s": 0.86, "O186 1s": 0.72, "O183 1s": 0.75, "Al212 2p": 0.19, "O230 1s": 0.22, "O243 1s": 0.49, "Al219 2p": 1.19, "Al199 2p": 0.87, "O242 1s": 0.77, "O238 1s": 0.87, "O228 1s": 0.21, "O233 1s": 0.73, "O178 1s": 0.49, "Al192 2p": 0.36}}, {"charge": "0", "net_spin_moment_mu_B": 0, "Fermi levels at which our DFT code's HSE06 has it lowest of the charges that stayed at the defect, in eV over the valence edge of Si where that layer comes nearest, in a gap of 1.13 eV": "none", "place": "4.3 Å into the amorphous Al₂O₃ from interface 1", "new_bonds_angstrom": {"Al174–Al219": 2.81}, "atoms_with_a_hole": [{"atom": "Al219", "which": "1.5 Å from the defect's centre", "place": "3.4 Å into the amorphous Al₂O₃ from interface 1", "bonds_angstrom": {"O233": 1.732, "O238": 1.762, "O240": 1.876, "Al174": 2.812}, "iao_charge": 1.0, "Al 2p shift, eV": {"HSE06": -1.44, "r²SCAN": -1.51, "PBEsol": -1.33}, "parts_of_PBEsol's_shift_eV": {"initial_state": -0.65, "final_state": -0.68}, "change_eV": {"HSE06": -0.69, "r²SCAN": -0.74, "PBEsol": -0.62}, "parts_of_PBEsol's_change_eV": {"initial_state": -0.03, "final_state": -0.59}, "size_check_eV": 0.01}, {"atom": "O248", "which": "5.1 Å from the defect's centre", "place": "2.7 Å into the amorphous Al₂O₃ from interface 1", "bonds_angstrom": {"Al137": 1.768, "Al197": 1.808, "Al214": 1.936}, "bond_angles_degrees": [98, 111, 144], "iao_charge": -0.9, "O 1s shift, eV": {"HSE06": -0.41, "r²SCAN": -0.41, "PBEsol": -0.4}, "parts_of_PBEsol's_shift_eV": {"initial_state": -0.23, "final_state": -0.17}, "change_eV": {"HSE06": 0.01, "r²SCAN": 0.01, "PBEsol": 0.01}, "parts_of_PBEsol's_change_eV": {"initial_state": 0.01, "final_state": 0.0}, "size_check_eV": 0.01}, {"atom": "Al224", "which": "1.8 Å from the defect's centre", "place": "4.8 Å into the amorphous Al₂O₃ from interface 1", "bonds_angstrom": {"O166": 1.864, "O242": 1.875, "O183": 1.897, "O173": 1.906, "O243": 1.978}, "iao_charge": 1.12, "Al 2p shift, eV": {"HSE06": -0.7, "r²SCAN": -0.74, "PBEsol": -0.71}, "parts_of_PBEsol's_shift_eV": {"initial_state": -0.16, "final_state": -0.55}, "change_eV": {"HSE06": -0.13, "r²SCAN": -0.19, "PBEsol": -0.14}, "parts_of_PBEsol's_change_eV": {"initial_state": 0.25, "final_state": -0.39}, "size_check_eV": -0.02}, {"atom": "O166", "which": "2.5 Å from the defect's centre", "place": "4.6 Å into the amorphous Al₂O₃ from interface 1", "bonds_angstrom": {"Al199": 1.791, "Al224": 1.864, "Al157": 1.93}, "bond_angles_degrees": [92, 120, 129], "iao_charge": -0.89, "O 1s shift, eV": {"HSE06": -0.45, "r²SCAN": -0.45, "PBEsol": -0.42}, "parts_of_PBEsol's_shift_eV": {"initial_state": -0.03, "final_state": -0.39}, "change_eV": {"HSE06": 0.05, "r²SCAN": 0.05, "PBEsol": 0.05}, "parts_of_PBEsol's_change_eV": {"initial_state": 0.28, "final_state": -0.23}, "size_check_eV": 0.07}], "near_atoms_angstrom": {"Al219": [-0.23, 1.19, -0.96], "Al174": [-1.17, -1.07, 0.42], "Al224": [1.72, -0.52, 0.43], "O166": [1.04, -2.25, 0.29], "O240": [-0.68, 2.37, 0.43], "O243": [1.07, -0.29, 2.28], "O230": [-1.19, -1.93, -1.16], "O186": [-2.56, 0.08, 0.75], "O233": [1.26, 1.6, -1.75], "O183": [2.42, -0.75, -1.32], "Al212": [-1.97, 1.61, 1.37], "O242": [2.78, 1.02, 0.43], "O238": [-1.62, 1.61, -1.96], "Al199": [0.32, -2.82, -1.25], "O228": [-1.17, 1.14, 2.85], "O178": [-1.93, -2.12, 1.65], "Al192": [0.6, 1.19, 3.08], "O248": [-1.9, 4.44, -1.62]}, "PBEsol's initial-state changes of the near atoms' lines, with no hole, eV": {"Al219 2p": -0.03, "Al174 2p": 0.07, "Al224 2p": 0.25, "O166 1s": 0.28, "O240 1s": -0.01, "O243 1s": 0.29, "O230 1s": -0.01, "O186 1s": 0.0, "O233 1s": 0.02, "O183 1s": 0.11, "Al212 2p": -0.06, "O242 1s": 0.08, "O238 1s": -0.17, "Al199 2p": 0.04, "O228 1s": 0.03, "O178 1s": -0.15, "Al192 2p": 0.1}}], "agreement_of_the_functionals_on_the_changes": {"margin": 0.1, "all methods": {"on_each_atom's_sign": {"agree": 6, "disagree": 0, "too_close_to_tell": 2}, "on_each_pair's_order": {"agree": 24, "disagree": 0, "too_close_to_tell": 4}}, "r²SCAN against HSE06": {"on_each_atom's_sign": {"agree": 6, "disagree": 0, "too_close_to_tell": 2}, "on_each_pair's_order": {"agree": 24, "disagree": 0, "too_close_to_tell": 4}, "mean_difference": -0.0213, "mean_absolute_difference_as_percent_of_the_mean_size": 3.2, "mean_absolute_difference_in_changes_between_atoms_as_percent_of_their_mean_size": 3.1}, "PBEsol against HSE06": {"on_each_atom's_sign": {"agree": 6, "disagree": 0, "too_close_to_tell": 2}, "on_each_pair's_order": {"agree": 24, "disagree": 0, "too_close_to_tell": 4}, "mean_difference": -0.0363, "mean_absolute_difference_as_percent_of_the_mean_size": 8.1, "mean_absolute_difference_in_changes_between_atoms_as_percent_of_their_mean_size": 8.3}}, "median minutes for one hole on 32 CPUs, with each functional starting from the last one's orbitals": {"PBEsol": 3.4, "r²SCAN": 4.3, "HSE06": 19.3}, "run_times": ["single points of the ground state in VASP, in PBEsol, then r²SCAN, then HSE06, 3 runs (254 to 255 atoms): 1,375 to 2,410 s each on 32 vCPUs (AMD EPYC, Intel Xeon).", "single points with a core hole in VASP, in PBEsol, then r²SCAN, then HSE06, 18 runs (254 to 255 atoms): 1,221 to 2,354 s each on 32 vCPUs (AMD EPYC, Intel Xeon)."]}